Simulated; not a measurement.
{"formula": "Sr2MnS3", "space_group": "Pnma", "property": "orbital make-up of the electronic states", "method": {"name": "r²SCAN, with Löwdin's projections of the states", "program": "our DFT code", "known_error": "In our tests on 61 crystals, our DFT code and VASP agreed within 0.05 eV on a centre and 1 point on a share nine times in ten, but another choice of orbitals often changes a share by 10 to 60% of itself, and typically moves a centre by 0.1 eV, or by 0.3 for an early metal's d and 0.7 for a metal's p."}, "notes": ["Our DFT code projects the states on free atoms' orbitals, made orthogonal by Löwdin's method, and our own script averages over energy, so counts and shares are approximate.", "A shell's centre is the mean energy of the middle 80% of its filled states, over all its element's atoms, and its marks are the means around their 10% and 90% points. Its count includes its share of the bonds, so a formally empty shell has one too.", "Energies are from the valence-band top, and states are counted down to −12 eV, or −17 for S 3p. A shell may have gaps between its marks, so its centre is a mean and needn't be a level. Weight in a distant band can pull a mark far out, and the centre too.", "The shares of the highest filled and the lowest empty state are means over any states that are degenerate with them. Those within 0.3 eV can differ, since a flatter band nearby can outweigh that state.", "The rest of the states lies in shells that aren't named, such as most elements' outer s, or in no orbital, as between the atoms. Most metals' empty p shells aren't projected on, so their neighbours' counts and shares take in part of that weight.", "The empty d shell of Sr is projected on for the shares, and not for the counts.", "The d shell of Sr is wide enough to take in part of the neighbours' states, so its weight in the filled states can be too high.", "The remaining notes are on the crystal's structure and ground state.", "r²SCAN can choose the wrong magnetic order, or give one to a crystal that really has none."], "caution": "The crystal's structure or ground state is in some doubt; see the notes after the results.", "structure": {"cell": {"a": 8.506, "b": 4.123, "c": 16.503}, "sites": [["Sr", "4c", 0.0828, 0.25, 0.2156], ["Sr", "4c", 0.235, 0.25, 0.9576], ["Mn", "4c", 0.1194, 0.25, 0.6315], ["S", "4c", 0.0131, 0.25, 0.4015], ["S", "4c", 0.1789, 0.25, 0.7733], ["S", "4c", 0.3741, 0.25, 0.5726]], "relaxed_in": "r²SCAN", "starting_structure": "a calculated one from the Alexandria database"}, "values": {"filled_shells": {"Mn 3d": {"electrons_per_atom": 5.4, "centre_eV": -2.35, "lower_mark_eV": -3.7, "upper_mark_eV": -0.5}, "S 3p": {"electrons_per_atom": 5.3, "centre_eV": -2.21, "lower_mark_eV": -3.7, "upper_mark_eV": -0.7}}, "shares_within_0.3_eV_of_the_valence_band_top_percent": {"S 3p": 62, "Mn 3d": 29, "Sr 4d": 5, "the rest": 3}, "shares_within_0.3_eV_of_the_conduction_band_bottom_percent": {"Mn 3d": 44, "Sr 4d": 39, "S 3p": 4, "the rest": 12}, "shares_of_the_highest_filled_state_percent": {"S 3p": 68, "Mn 3d": 26, "Sr 4d": 3, "the rest": 3}, "shares_of_the_lowest_empty_state_percent": {"Sr 4d": 62, "Mn 3d": 24, "S 3p": 3, "the rest": 11}}, "ground_state": {"method": "r²SCAN", "program": "our DFT code", "energy_above_hull_meV_per_atom": 21, "magnetic_order": "antiferromagnetic"}, "notes_on_the_results": {"notes": ["The remaining notes are on the crystal's structure and ground state.", "Without a U, the gap in r²SCAN of a compound with moments on an open d shell can be several times too narrow."]}, "run_times": {"this_property": ["Our DFT code, r²SCAN single point with density of states, 2 runs (48 atoms, 3×3×3 k-mesh, 196-point k-mesh for the density of states, spin-polarised): 6.0 to 10 min each on 16 vCPUs (AMD EPYC).", "Of these, the runs added for the analysis of the shells (methods run: r²SCAN) used 96 vCPU-minutes.", "Of these, the runs added for the analysis of the band edges (methods run: r²SCAN) used 2.7 vCPU-hours.", "A calculation may also rest on runs that weren't added for it."]}}